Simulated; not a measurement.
{"formula": "KCo2ScCl8", "space_group": "C2/m", "property": "relaxed structure and formation energy", "method": {"name": "r²SCAN+U+rVV10 (U = 2.3 eV on Co)", "program": "dft", "known_error": "On oxides and halides with a U in our tests, it missed measured formation enthalpies by 0.03 eV per atom and volumes by 2% on average. Its competing phases and elements may have used any of our builds. Put on one zero, their energies agreed within 0.13 meV per atom in nine of ten, but about one magnetic run in fifty ended in another state."}, "notes": ["A learned potential took the relaxation's first steps, and DFT finished it. No distortion of lower symmetry was looked for, except any that an order of spins or orbitals brings, so the crystal may be unstable against one.", "The hull is built from a list of measured and predicted phases of these elements, in the same method. Most of those were relaxed by a learned potential and then loosely by DFT, which in a few left the potential's cell as it was.", "The energies of the metals with a U, and of O₂, F₂ and Cl₂, each have a shift that is fitted to measured formation enthalpies.", "A label such as Cl1 counts that element's sites, in the structure's order.", "Our list of phases has no other structure of this formula, so none was compared.", "Its gap is called direct or indirect in the zone of the magnetic cell, which is twice as large as the crystal's primitive cell and folds its bands.", "In our tests on five chlorides and bromides, the gap in r²SCAN with a U was up to 1.5 eV too narrow.", "r²SCAN+U+rVV10 can choose the wrong magnetic order, or give one to a crystal that really has none."], "caution": "Some of these results are doubtful; see the notes after them.", "structure": {"cell": {"a": 10.017, "b": 7.112, "c": 8.871, "beta": 97.28}, "sites": [["K", "2a", 0, 0, 0], ["Co", "4i", 0.3872, 0, 0.7198], ["Sc", "2c", 0, 0, 0.5], ["Cl", "4i", 0.2452, 0, 0.4947], ["Cl", "4i", 0.3104, 0, 0.9417], ["Cl", "8j", 0.0274, 0.243, 0.7056]], "relaxed_in": "r²SCAN+U+rVV10 (U = 2.3 eV on Co)", "before_relaxation": {"source": "a calculated one from the Alexandria database", "space_group": "C2/m", "cell": {"a": 10.435, "b": 7.168, "c": 9.3, "beta": 93.96}, "sites": [["K", "2a", 0, 0, 0], ["Co", "4i", 0.3749, 0, 0.7102], ["Sc", "2c", 0, 0, 0.5], ["Cl", "4i", 0.2386, 0, 0.5089], ["Cl", "4i", 0.2988, 0, 0.9228], ["Cl", "8j", 0.007, 0.2442, 0.697]]}}, "values": {"formation_energy_eV_per_atom": -1.65, "energy_above_hull_meV_per_atom": 77, "band_gap_eV": 3.03, "gap_is_direct": false, "least_direct_gap_eV": 3.06, "density_g_per_cm3": 2.57, "volume_Å3_per_atom": 26.12, "magnetic_order": "antiferromagnetic", "kind_of_order_is_decided_in_this_method": true, "net_moment_μB_per_formula_unit": 0.0, "dimensions_of_bonding": 3, "is_polar": false, "nearest_neighbours_Å": {"Co–Cl": 2.2, "Sc–Cl": 2.46, "K–Cl": 3.17}, "neighbours": {"K": "6 Cl (4 at 3.17 and 2 at 3.22 Å)", "Co": "4 Cl (1 at 2.20, 1 at 2.30 and 2 at 2.32 Å) [CoCl₄ tetrahedron, angles 104 to 122°]", "Sc": "6 Cl (2 at 2.46 and 4 at 2.50 Å) [ScCl₆ octahedron]", "Cl1": "1 Co at 2.30 Å and 1 Sc at 2.46 Å (Co–Cl–Sc 119°)", "Cl2": "1 Co at 2.20 Å and 1 K at 3.22 Å", "Cl3": "1 Co at 2.32 Å, 1 Sc at 2.50 Å (Co–Cl–Sc 125°) and 1 K at 3.17 Å"}, "lowest_mixture_of_other_formulas": [{"formula": "CoCl2", "space_group": "R-3m", "share_of_atoms": 0.5, "formation_energy_eV_per_atom": -1.06, "structure_is_from": "the Materials Project"}, {"formula": "K3ScCl6", "space_group": "P2_1/c", "share_of_atoms": 0.278, "formation_energy_eV_per_atom": -2.371, "structure_is_from": "the Materials Project"}, {"formula": "ScCl3", "space_group": "R-3", "share_of_atoms": 0.222, "formation_energy_eV_per_atom": -2.426, "structure_is_from": "the Materials Project"}], "energy_above_that_mixture_meV_per_atom": 77}, "notes_on_the_results": {"notes": ["Through its 4 Cl, Co shares corners with 3 Sc. Through its 6 Cl, Sc shares corners with 6 Co. That count leaves out K.", "The formation energy is relative to bcc K, Co's fitted energy, hcp Sc (ferromagnetic in r²SCAN+rVV10, unlike the real metal; the moments lower that metal by about 40 meV per Sc atom) and Cl₂'s fitted energy.", "Occupations of the d shells' natural orbitals, out of 1 for each spin, with U = 2.3 eV on Co: Co, majority 1.00 × 4, 0.99 and minority 0.99 × 2, 0.13, 0.10, 0.09.", "The electrons with a U may settle in several states, and this is the lowest that a search found in this cell."]}, "run_times": {"relaxation_and_ground_state": ["The learned potential PET-OMat, first guess at the structure, which DFT may not use (12 atoms): 18 s on 4 vCPUs (Intel Xeon).", "r²SCAN+U+rVV10 single point, 7 runs (12 atoms): from 12 s (36 k-points, spin-polarised) to 19 s (32 k-points, spin-polarised, light settings) on 4 vCPUs (Intel Xeon), summing to 1.8 min.", "r²SCAN+U+rVV10 single point, 23 runs (spin-polarised): from 7 s (24 atoms, 12 k-points, light settings) to 45 s (24 atoms, 72 k-points) on 16 vCPUs, summing to 5.7 min.", "r²SCAN+U+rVV10 search for the lowest filling of the orbitals (12 atoms, 9 k-points, spin-polarised, light settings): 3.3 min on 4 vCPUs (Intel Xeon).", "r²SCAN+U+rVV10 search for the lowest filling of the orbitals (24 atoms, 6 k-points, spin-polarised, light settings): 15 s on 16 vCPUs (Intel Xeon).", "r²SCAN+U+rVV10 relaxation, 2 runs (12 atoms, 36 k-points, spin-polarised): 12 s (7 steps) and 24 s (2 steps) on 16 vCPUs (Intel Xeon).", "r²SCAN+U+rVV10 single point with band energies, 2 runs (24 atoms, 72 k-points, spin-polarised): 59 s (bands at 52 k-points) and 63 s (bands at 30 k-points) on 16 vCPUs.", "Together these used 2.7 vCPU-hours."]}}